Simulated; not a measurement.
{"formula": "Ti4GeC3", "space_group": "P6_3/mmc", "property": "surface energy and work function", "of": {"face": "(1 0 -1 0)", "termination": "Ge (out of Ti2GeC2), with 2 Ti (out of Ti4C2) at 0.89 Å, 2 C (out of Ti2GeC2) at 1.78 Å, Ti2Ge (out of Ti2GeC2) at 2.67 Å, Ti2C2 (out of Ti4C2) at 3.57 Å, Ti2C2 (out of Ti2GeC2) at 4.46 Å and Ti2GeC2 at 5.35 Å beneath it as cut"}, "method": {"name": "r²SCAN on a slab", "program": "dft", "known_error": "In our r²SCAN tests, work functions were 0.2 eV too low on average and up to 0.7 (37 faces of 16 crystals), and five elements' mean surface energies within 21% of measurement; compounds' are untested."}, "notes": ["The surface stress is rough: in our test on one face of a metal, it went from 0.8 to 1.9 N/m with the mesh and the thickness.", "The cut isn't flat, but goes round some atoms.", "The cut breaks 39.9 Ti–Ti (2.99 to 3.09 Å), 17.1 Ti–C (2.08 to 2.23 Å) and 5.7 Ti–Ge (2.74 Å) bonds per nm², for the two new faces together.", "The slab is bare and stoichiometric. A learned potential (PET-OMat) chose its cut and starting positions, from which r²SCAN relaxed it. A reconstruction may have been missed, and no other thickness was tried."], "values": {"surface_energy_J_per_m2": 2.04, "work_function_eV": 3.99, "tensile_surface_stress_averaged_over_directions_N_per_m": 1.8, "outer_atoms_move_out_from_slab_middle_A": {"Ge": -0.12}}, "structure": {"cell": {"a": 3.088, "c": 22.748}, "sites": [["Ti", "4e", 0, 0, 0.1583], ["Ti", "4f", "1/3", "2/3", 0.0527], ["Ge", "2c", "1/3", "2/3", 0.25], ["C", "2a", 0, 0, 0], ["C", "4f", "1/3", "2/3", 0.6114]], "relaxed_in": "r²SCAN", "starting_structure": "a calculated one from the Materials Cloud three-dimensional crystals database, as copied in the data set Massive Atomic Diversity", "slab": {"atoms": 64, "thickness_A": 10.7, "surface_cell": {"a": 3.09, "b": 22.75, "gamma": 90.0}}}, "ground_state": {"method": "r²SCAN", "program": "dft", "energy_above_hull_meV_per_atom": 0, "magnetic_order": "none"}, "run_times": {"this_property": ["The learned potential PET-OMat, first guess at the structure, which DFT may not use (16 atoms): 12 s on 4 vCPUs (AMD EPYC).", "The learned potential PET-OMat, screening and relaxations of candidate slabs, 4 runs: from 32 s (at most 112 atoms, 1 face) to 2.8 min (at most 112 atoms, 12 faces) on 16 vCPUs, summing to 5.8 min.", "r²SCAN relaxation in a fixed cell (64 atoms, 24 k-points, cell with vacuum, 5 steps): 6 s on one H100 GPU.", "r²SCAN relaxation in a fixed cell (16 atoms, 144 k-points, cell with vacuum, 4 steps): 36 s on 4 vCPUs (Intel Xeon Platinum 8488C).", "r²SCAN relaxation in a fixed cell (64 atoms, 24 k-points, cell with vacuum, 5 steps): 3.3 min on 16 vCPUs (AMD EPYC).", "r²SCAN single point, 5 runs: from 14 s (16 atoms, 972 k-points) to 27 min (64 atoms, 54 k-points, cell with vacuum) on 4 vCPUs, summing to 32 min.", "r²SCAN single point (64 atoms, 54 k-points, cell with vacuum): 4.3 min on 16 vCPUs (AMD EPYC).", "Together these used 5.7 vCPU-hours and 6 s of an H100.", "These runs were for 3 cuts of its faces together."]}}